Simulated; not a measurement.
{"formula": "BaMgSi", "space_group": "P4/nmm", "property": "band gap", "method": {"name": "HSE06, without phonons or spin–orbit coupling", "program": "dft", "known_error": "In our tests HSE06 closed several narrow gaps, of up to 0.3 eV, and an optical one of 0.75 eV. A zero can also be false where the real crystal has a lower symmetry."}, "caution": "The crystal's structure or ground state is in some doubt; see the notes after the results.", "structure": {"origin_choice": 2, "cell": {"a": 4.65, "c": 7.872}, "sites": [["Ba", "2c", 0.25, 0.25, 0.3382], ["Mg", "2a", 0.75, 0.25, 0], ["Si", "2c", 0.25, 0.25, 0.7976]], "relaxed_in": "r²SCAN", "starting_structure": "a measured one from the Crystallography Open Database"}, "values": {"band_gap_eV": 0.0}, "ground_state": {"method": "r²SCAN", "program": "dft", "energy_above_hull_meV_per_atom": 0, "band_gap_eV": 0.0, "magnetic_order": "none"}, "notes_on_the_results": {"notes": ["The valence and conduction bands overlap, by at least 0.36 eV.", "The remaining notes are on the crystal's structure and ground state.", "Learned potentials relaxed some other structures of this formula and put them higher, and DFT didn't calculate them, so one may still be lower."]}, "run_times": {"this_property": ["HSE06 single point with band energies (6 atoms, 108 k-points, bands at 3 k-points): 39 s on 16 vCPUs (AMD EPYC)."]}}